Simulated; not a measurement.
{"formula": "Ba2Cu2O3", "space_group": "C2/m", "property": "Seebeck coefficient against doping and temperature", "of": {"carriers": "holes"}, "method": {"name": "Boltzmann equation at a constant relaxation time, on HSE06's bands with spin–orbit coupling, as our own script fitted them to its levels and r²SCAN's", "program": "The DFT code and BoltzTraP2 26.3.1"}, "notes": ["BoltzTraP2 interpolated the bands from 385 k-points that symmetry leaves distinct, and misses further points near the edges by about 1 meV.", "Each mass is that of one parabolic band with as many holes and the same conductivity or Seebeck coefficient.", "The values without an axis are for grains of all orientations side by side. In so low a symmetry the axes are the conductivity's principal ones, which are found anew at each doping and temperature.", "While one sign of carrier conducts, the coefficient depends on how the relaxation time changes with energy, and not on its length. The second set of values has scattering in proportion to the density of states, which in doped crystals missed measurements by more, nearly always falling short, and sometimes had the wrong sign.", "Doping only moves the Fermi level in the static crystal's bands, which is crude at 10²¹ per cm³. Phonon drag and polarons are left out, and whether the crystal can be so doped or so heated isn't calculated.", "The remaining notes are on the crystal's structure and ground state.", "r²SCAN binds monovalent Cu in oxides too weakly against divalent Cu and the metal, by about 0.1 eV for each Cu atom in our test against measurement. So it makes Cu₂O unstable against CuO and Cu, though the real one is stable.", "r²SCAN puts Cu's and Ag's filled d levels too high, so such a compound's gap is typically 0.8 to 1.5 eV too narrow, and can close."], "caution": "Some of these results are doubtful; see the notes after them.", "values": {"net_doping_per_cm3": [1e+18, 1e+19, 1e+20, 1e+21], "seebeck_coefficient_microvolt_per_K": {"300 K": [777, 579, 382, 193], "600 K": [848, 650, 452, 255], "900 K": [874, 676, 478, 279]}, "seebeck_coefficient_with_scattering_by_density_of_states_microvolt_per_K": {"300 K": [708, 510, 314, 142], "600 K": [824, 626, 429, 239], "900 K": [872, 674, 476, 280]}, "seebeck_coefficient_by_axis_microvolt_per_K": {"best conducting": {"300 K": [781, 582, 385, 195], "600 K": [849, 651, 452, 255], "900 K": [874, 676, 478, 279]}, "second": {"300 K": [790, 592, 395, 208], "600 K": [863, 664, 466, 269], "900 K": [886, 688, 489, 290]}, "third": {"300 K": [751, 553, 355, 167], "600 K": [818, 620, 422, 224], "900 K": [849, 650, 452, 253]}}, "conductivity_over_relaxation_time_1e18_per_ohm_m_s": {"300 K": [0.0072, 0.072, 0.71, 6.4], "600 K": [0.0052, 0.052, 0.51, 4.9], "900 K": [0.0042, 0.042, 0.42, 4.1]}, "conductivity_over_relaxation_time_by_axis_1e18_per_ohm_m_s": {"best conducting": {"300 K": [0.012, 0.12, 1.2, 11], "600 K": [0.0091, 0.09, 0.9, 8.7], "900 K": [0.0074, 0.074, 0.74, 7.2]}, "second": {"300 K": [0.0051, 0.051, 0.5, 4.7], "600 K": [0.0041, 0.041, 0.41, 4.0], "900 K": [0.0036, 0.036, 0.36, 3.5]}, "third": {"300 K": [0.004, 0.04, 0.39, 3.3], "600 K": [0.0023, 0.023, 0.23, 2.1], "900 K": [0.0016, 0.016, 0.16, 1.5]}}, "fermi_level_below_the_valence_band_top_eV": {"300 K": [-0.17, -0.11, -0.05, 0.01], "600 K": [-0.4, -0.29, -0.17, -0.04], "900 K": [-0.65, -0.47, -0.29, -0.11]}, "conductivity_mass_in_electron_masses": {"300 K": [3.9, 3.9, 4.0, 4.4], "600 K": [5.5, 5.5, 5.5, 5.7], "900 K": [6.7, 6.7, 6.7, 6.9]}, "seebeck_mass_in_electron_masses": {"300 K": [9.0, 9.0, 9.0, 9.1], "600 K": [7.8, 7.8, 7.8, 7.6], "900 K": [6.4, 6.4, 6.3, 6.2]}, "highest_power_factor_over_relaxation_time_1e10_W_per_m_K2_s": {"300 K": 24, "600 K": 32, "900 K": 32}, "doping_at_that_power_factor_per_cm3": {"300 K": 1e+21, "600 K": 1e+21, "900 K": 1e+21}, "seebeck_coefficient_at_that_power_factor_microvolt_per_K": {"300 K": 193, "600 K": 255, "900 K": 279}, "gap_of_these_bands_eV": 3.5}, "structure": {"cell": {"a": 13.34, "b": 4.073, "c": 5.584, "beta": 103.07}, "sites": [["Ba", "4i", 0.3659, 0, 0.7061], ["Cu", "4i", 0.0839, 0, 0.7866], ["O", "2a", 0, 0, 0], ["O", "4i", 0.17, 0, 0.59]], "relaxed_in": "r²SCAN", "starting_structure": "a calculated one from the Alexandria database"}, "ground_state": {"method": "r²SCAN", "program": "dft", "energy_above_hull_meV_per_atom": 41, "magnetic_order": "none"}, "notes_on_the_results": {"notes": ["The bands are r²SCAN's, corrected by a fit to HSE06's own levels at 54 k-points. Near the edges the fit misses a point that is left out of it by about 6 meV, on average.", "The bands have a gap of 3.50 eV, against a gap of 2.13 eV in r²SCAN with spin–orbit coupling.", "Within 0.3 eV of their top, the valence bands have maxima at the zone-boundary point k = (0.5, 0.5, 0) (2 valleys), at the zone-boundary point k = (1, 0, −0.5) (one valley, 0.01 eV lower), at a point near k = (0, 0.46, 0) (2 valleys, 0.09 eV lower) and at the zone-boundary point k = (1, 0, −0.5) (one valley, 0.10 eV lower). Here k is in the reciprocal axes of the conventional cell. Valleys with a barrier of under 15 meV between them count as one.", "The highest power factor is sought among the dopings of 10¹⁷ to 10²¹ per cm³ that give the coefficient the carriers' own sign, and leave the Fermi level within 0.5 eV of the gap. At 300, 600 and 900 K it is still rising at one of those limits."], "on_the_method": {"known_error": "In our only tests with gaps over 1 eV in r²SCAN, on three oxides and TiCoSb, whose gaps reach 2.2 eV, it fell short of all 14 measured coefficients, typically by a third."}}, "run_times": {"this_property": ["r²SCAN+SOC single point with band energies, 5 runs (7 atoms, 72 k-points): from 10 s (bands at 13 k-points) to 30 s (bands at 152 k-points) on 16 vCPUs (AMD EPYC), summing to 88 s.", "r²SCAN+SOC single point with band energies (7 atoms, 72 k-points, bands at 6 k-points): 17 s on 4 vCPUs (AMD EPYC).", "Gaussian-process model of a hybrid's correction to the bands, 3 runs: 1 to 2 s each on 4 vCPUs (Intel Xeon), summing to 5 s.", "HSE06+SOC single point with band energies, 2 runs (7 atoms, 36 k-points, light settings): 60 s (bands at 18 k-points) and 77 s (bands at 23 k-points) on 16 vCPUs (AMD EPYC).", "BoltzTraP2, band interpolation and Boltzmann transport (7 atoms, 9 bands, 385 irreducible k-points): 9 s on 4 vCPUs (AMD EPYC).", "BoltzTraP2, band interpolation and search for valleys (7 atoms, 9 bands, 385 irreducible k-points): 6 s on 4 vCPUs (AMD EPYC).", "Together these used 62 vCPU-minutes."]}}